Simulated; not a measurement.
{"formula": "K5Pb2F13", "space_group": "C2/m", "property": "relaxed structure and formation energy", "method": {"name": "r²SCAN", "program": "dft", "known_error": "On oxides and halides in our tests, it missed measured formation enthalpies by 0.07 eV per atom and volumes by 1% on average. Its competing phases and elements may have used any of our builds. Put on one zero, their energies agreed within 0.13 meV per atom in nine of ten, but about one magnetic run in fifty ended in another state."}, "notes": ["A learned potential took the relaxation's first steps, and DFT finished it. No distortion of lower symmetry was looked for, except any that an order of spins or orbitals brings, so the crystal may be unstable against one.", "The values with spin–orbit coupling rest on a further run, with no atom moved. All the others leave it out. In our tests on four compounds of Pb, formation energies lay 0.12 eV per atom below measured enthalpies on average without the coupling, and 0.03 below with it.", "The hull is built from a list of measured and predicted phases of these elements, in the same method. Most of those were relaxed by a learned potential and then loosely by DFT, which in a few left the potential's cell as it was.", "Without spin–orbit coupling, which lowers free atoms of Tl, Pb, Bi and Po, the cohesive energy is too high.", "A label such as K1 counts that element's sites, in the structure's order.", "The formation energy is relative to bcc K, fcc Pb and F₂ molecules.", "Our list of phases has no other structure of this formula, so none was compared.", "The gap of a halide in r²SCAN is typically 25 to 35% too narrow, by our tests."], "structure": {"cell": {"a": 12.596, "b": 6.111, "c": 9.145, "beta": 96.8}, "sites": [["K", "2a", 0, 0, 0], ["K", "4i", 0.1527, 0, 0.4291], ["K", "4i", 0.2802, 0, 0.8458], ["Pb", "4i", 0.4255, 0, 0.2629], ["F", "2d", 0, 0.5, 0.5], ["F", "8j", 0.0515, 0.2767, 0.2499], ["F", "8j", 0.1347, 0.2898, 0.9148], ["F", "8j", 0.1762, 0.2797, 0.6415]], "relaxed_in": "r²SCAN", "before_relaxation": {"source": "a guess, made by putting other elements into another crystal's structure, and relaxing or resizing it with learned potentials", "space_group": "C2/m", "cell": {"a": 12.649, "b": 6.117, "c": 9.193, "beta": 97}, "sites": [["K", "2a", 0, 0, 0], ["K", "4i", 0.1548, 0, 0.4283], ["K", "4i", 0.279, 0, 0.8479], ["Pb", "4i", 0.427, 0, 0.263], ["F", "2d", 0, 0.5, 0.5], ["F", "8j", 0.0532, 0.2775, 0.251], ["F", "8j", 0.1329, 0.2896, 0.9146], ["F", "8j", 0.1741, 0.279, 0.6421]]}}, "values": {"formation_energy_eV_per_atom": -2.666, "energy_above_hull_meV_per_atom": 1, "cohesive_energy_eV_per_atom": 3.73, "band_gap_eV": 3.53, "gap_is_direct": false, "least_direct_gap_eV": 3.54, "density_g_per_cm3": 4.07, "volume_Å3_per_atom": 17.48, "magnetic_order": "none", "formation_energy_with_spin_orbit_eV_per_atom": -2.636, "band_gap_with_spin_orbit_eV": 3.55, "least_direct_gap_with_spin_orbit_eV": 3.57, "dimensions_of_bonding": 3, "is_polar": false, "nearest_neighbours_Å": {"Pb–F": 2.11, "K–F": 2.58}, "neighbours": {"K1": "8 F (4 at 2.63 and 4 at 2.86 Å) [distorted KF₈ cube]", "K2": "6 F (4 at 2.58 and 2 at 2.69 Å) [distorted KF₆ trigonal prism]", "K3": "8 F (2 at 2.65, 2 at 2.68 and 4 at 2.75 Å) [distorted KF₈ cube]", "Pb": "7 F at 2.11 to 2.26 Å", "F1": "2 Pb at 2.26 Å (180° apart)", "F2, F3 and F4": "1 Pb at 2.11 to 2.14 Å and 3 K at 2.58 to 2.86 Å"}, "shortest_distances_of_other_pairs_Å": {"K–Pb": 3.92, "K–K": 3.95}, "lowest_mixture_of_other_formulas": [{"formula": "K3PbF7", "space_group": "I4_1/a", "share_of_atoms": 0.55, "formation_energy_eV_per_atom": -2.704, "structure_is_by_analogy": true}, {"formula": "K2PbF6", "space_group": "P-3m1", "share_of_atoms": 0.45, "formation_energy_eV_per_atom": -2.621, "structure_is_by_analogy": true}], "energy_above_that_mixture_meV_per_atom": 1}, "notes_on_the_results": {"notes": ["Through its 7 F, Pb shares a corner with 1 Pb. That count leaves out K.", "The relaxed crystal is itself among the listed phases, one built by analogy with a form of Na₅Hf₂F₁₃.", "No moments survive from a start with parallel spins.", "The band gap is indirect, from the zone-boundary point k = (1, 0, −0.5) to Γ. The least direct gap lies at Γ. Here k is in the reciprocal axes of the conventional cell."]}, "run_times": {"relaxation_and_ground_state": ["The learned potential PET-MAD, first guess at the structure, which DFT may not use (20 atoms): 12 s on 4 vCPUs (AMD EPYC).", "r²SCAN single point, 2 runs (20 atoms): 12 s (30 k-points, spin-polarised) and 15 s (24 k-points) on 4 vCPUs.", "r²SCAN single point (20 atoms, 108 k-points): 6 s on 16 vCPUs (AMD EPYC).", "r²SCAN relaxation (20 atoms, 30 k-points, 4 steps): 13 s on 16 vCPUs (Intel Xeon).", "r²SCAN single point with band energies (20 atoms, 30 k-points, bands at 74 k-points): 16 s on 16 vCPUs (Intel Xeon).", "r²SCAN single point with band energies (20 atoms, 30 k-points, bands at 20 k-points): 12 s on 4 vCPUs (AMD EPYC).", "r²SCAN+SOC single point with band energies (20 atoms, 24 k-points, bands at 12 k-points): 23 s on 16 vCPUs (Intel Xeon).", "Together these used 19 vCPU-minutes."]}}